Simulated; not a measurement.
{"formula": "U2Os3Si5", "space_group": "C2/c", "property": "plasma frequency and Fermi velocity", "method": {"name": "r²SCAN", "program": "The DFT code and BoltzTraP2 26.3.1", "known_error": "In our tests on 28 metals, its plasma frequencies missed the measured ones by 13% in the median and were mostly too high, most of all in the magnets Fe and FeSn, at 1.7 and 2.6 times the measured."}, "notes": ["BoltzTraP2 interpolated the bands from 491 irreducible k-points. The sums over the Fermi surface are at 300 K, without spin–orbit coupling. The plasma frequency is Drude's, unscreened. All electrons are taken to have one mean free path λ, which isn't calculated. Correlations that make electrons heavier are left out.", "In reality an actinide's 5f bands are much changed by spin–orbit coupling and by correlation, which are left out, so these figures are only a rough guide wherever those bands reach the Fermi level.", "These are the figures of the magnetic order that is given, and can change much with that order.", "The remaining notes are on the crystal's structure and ground state.", "A partly filled 5f shell has several states in r²SCAN, and a calculation can end in one that is up to 0.1 eV per atom above the lowest, with another gap and another ranking of the magnetic orders. In our tests, r²SCAN's volumes for metals with moments on uranium ran from 4% too small to 7% too large.", "DFT can miss strong correlation in the 5f bands of uranium, so the real states at the Fermi level may be quite different.", "r²SCAN can give a metal moments that are too large, or that the real one lacks, and can choose the wrong order."], "caution": "The crystal's structure or ground state is in some doubt; see the notes after the results.", "structure": {"cell": {"a": 11.176, "b": 11.763, "c": 5.821, "beta": 119.66}, "sites": [["U", "8f", 0.233, 0.1358, 0.2383], ["Os", "4e", 0, 0.5016, 0.25], ["Os", "8f", 0.101, 0.1437, 0.6388], ["Si", "4e", 0, 0.0154, 0.25], ["Si", "4e", 0, 0.2736, 0.25], ["Si", "4e", 0, 0.7058, 0.25], ["Si", "8f", 0.1618, 0.4004, 0.1664]], "relaxed_in": "r²SCAN", "starting_structure": "a calculated one from the Materials Project"}, "values": {"plasma_frequency_eV": 1.0, "rms_fermi_velocity_1e5_m_per_s": 1.13, "resistivity_times_mean_free_path_1e-16_ohm_m2": 61.6, "lowest_plasma_frequency_eV": 0.79, "highest_plasma_frequency_eV": 1.21, "resistivity_times_mean_free_path_along_best_axis_1e-16_ohm_m2": 43.1, "resistivity_times_mean_free_path_along_worst_axis_1e-16_ohm_m2": 90.7}, "ground_state": {"method": "r²SCAN", "program": "dft", "energy_above_hull_meV_per_atom": 0, "magnetic_order": "antiferromagnetic"}, "notes_on_the_results": {"notes": ["The plasma frequency is 1.21 eV at 7° from [10−1], 0.94 at 27° from the normal to the ab plane and 0.79 along b, with a root mean square of 1.00. On their own k-mesh, these sums have 0.49 states per eV and atom at the Fermi level.", "The resistivity times λ is 43.1 × 10⁻¹⁶ Ω m² along [10−1], 69.2 at 20° from the normal to the ab plane and 90.7 along b, with a harmonic mean of 61.6.", "The remaining notes are on the crystal's structure and ground state.", "The ground state's moments on uranium are the spins alone, without the orbital moments that spin–orbit coupling brings. The real moments on uranium, and their order, may be quite different, and in many such metals they vanish.", "Spin–orbit coupling takes the ground state's density of states at the Fermi level from 0.49 to 0.77 per eV per atom. So large a change may come from a sharp peak, and is then unreliable."]}, "run_times": {"this_property": ["r²SCAN single point with band energies, 5 runs (20 atoms, 288 k-points, spin-polarised): from 12 min (bands at 185 k-points) to 14 min (bands at 320 k-points) on 32 vCPUs (AMD EPYC), summing to 65 min.", "BoltzTraP2, band interpolation and Boltzmann transport, 3 runs (20 atoms): from 4 s (16 bands, 72 irreducible k-points) to 6 s (18 bands, 491 irreducible k-points) on 4 vCPUs, summing to 15 s.", "Together these used 35 vCPU-hours."]}}